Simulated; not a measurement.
{"formula": "NaPuSn2Br8", "space_group": "P-1", "property": "band gap", "method": {"name": "HSE06, without phonons or spin–orbit coupling", "program": "dft", "known_error": "We have no test on such magnets, and in our tests on four magnetic dioxides of actinides HSE06 missed the measured gap by 0.3 eV on average."}, "notes": ["The least direct gap is taken within one spin.", "Spin–orbit coupling, which is left out, splits a partly filled f shell, and may change this gap markedly.", "Coordinates of k are in the reciprocal axes of the conventional cell.", "The remaining notes are on the crystal's structure and ground state.", "A partly filled 5f shell has several states in r²SCAN, and a calculation can end in one that is up to 0.1 eV per atom above the lowest, with another gap and another ranking of the magnetic orders.", "r²SCAN puts the filled 5f levels of plutonium too high and the empty ones too low, so the real gap may be much wider than r²SCAN's, as it was by 1.5 to 2 eV in our tests of three dioxides.", "r²SCAN+rVV10 can choose the wrong magnetic order, or give one to a crystal that really has none."], "caution": "The crystal's structure or ground state is in some doubt; see the notes after the results.", "structure": {"cell": {"a": 6.57, "b": 7.041, "c": 8.74, "alpha": 89.37, "beta": 90.23, "gamma": 89.13}, "sites": [["Na", "1a", 0, 0, 0], ["Pu", "1b", 0, 0, 0.5], ["Sn", "2i", 0.5088, 0.4968, 0.2401], ["Br", "2i", 0.2352, 0.8372, 0.2537], ["Br", "2i", 0.2584, 0.87, 0.7483], ["Br", "2i", 0.234, 0.3383, 0.4791], ["Br", "2i", 0.2549, 0.349, 0.017]], "relaxed_in": "r²SCAN+rVV10", "starting_structure": "a calculated one from the Alexandria database"}, "values": {"band_gap_eV": 2.74, "gap_type": "indirect", "valence_top_at": "zone-boundary point k = (0.5, 0, −0.5)", "conduction_bottom_at": "zone-boundary point k = (0.5, 0.5, 0.5)", "least_direct_gap_eV": 2.82, "least_direct_gap_at": "zone-boundary point k = (0.5, 0, −0.5)", "band_gap_with_spin_orbit_eV": null}, "ground_state": {"method": "r²SCAN+rVV10", "program": "dft", "energy_above_hull_meV_per_atom": 47, "band_gap_eV": 1.04, "band_gap_with_spin_orbit_eV": 0.87, "magnetic_order": "ferromagnetic", "kind_of_order_is_decided_in_this_method": false}, "notes_on_the_results": {"notes": ["Both edges belong to the majority spin.", "HSE06 with spin–orbit coupling isn't set up here for magnets. The change that the coupling makes in r²SCAN+rVV10 would leave a gap of 2.57 eV, but what it does to this partly filled shell there needn't hold in HSE06.", "The remaining notes are on the crystal's structure and ground state.", "The ground state's moments on plutonium are the spins alone, without the orbital moments that spin–orbit coupling brings. The real moments on plutonium, and their order, may be quite different, or they may vanish.", "The magnetic order is undecided, since the lowest states are too close to rank with confidence."]}, "run_times": {"this_property": ["HSE06 single point with band energies, 2 runs (12 atoms, 24 k-points, bands at 4 k-points, spin-polarised): 12 to 26 min each on 16 vCPUs (Intel Xeon).", "PBEsol+U single point, 2 runs (12 atoms, 8 k-points, spin-polarised): 12 to 25 s each on 4 vCPUs (Intel Xeon).", "PBEsol+U search for the lowest filling of the orbitals (12 atoms, 8 k-points, spin-polarised, light settings): 43 s on 4 vCPUs (Intel Xeon).", "Together these used 10 vCPU-hours."]}}